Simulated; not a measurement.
{"formula": "Ti3Rh2Zn", "space_group": "P-3m1", "property": "plasma frequency and Fermi velocity", "method": {"name": "r²SCAN", "program": "The DFT code and BoltzTraP2 26.3.1", "known_error": "In our tests on 28 metals, its plasma frequencies missed the measured ones by 13% in the median and were mostly too high, most of all in the magnets Fe and FeSn, at 1.7 and 2.6 times the measured."}, "notes": ["BoltzTraP2 interpolated the bands from 606 irreducible k-points. The sums over the Fermi surface are at 300 K, without spin–orbit coupling. The plasma frequency is Drude's, unscreened. All electrons are taken to have one mean free path λ, which isn't calculated. Correlations that make electrons heavier are left out."], "structure": {"cell": {"a": 4.351, "c": 5.532}, "sites": [["Ti", "1a", 0, 0, 0], ["Ti", "2d", "1/3", "2/3", 0.3152], ["Rh", "2d", "1/3", "2/3", 0.7821], ["Zn", "1b", 0, 0, 0.5]], "relaxed_in": "r²SCAN", "starting_structure": "a calculated one from the Alexandria database"}, "values": {"plasma_frequency_eV": 4.19, "rms_fermi_velocity_1e5_m_per_s": 3.66, "resistivity_times_mean_free_path_1e-16_ohm_m2": 10.7, "lowest_plasma_frequency_eV": 3.77, "highest_plasma_frequency_eV": 4.38, "resistivity_times_mean_free_path_along_best_axis_1e-16_ohm_m2": 10.1, "resistivity_times_mean_free_path_along_worst_axis_1e-16_ohm_m2": 11.9}, "ground_state": {"method": "r²SCAN", "program": "dft", "energy_above_hull_meV_per_atom": 86, "magnetic_order": "none"}, "notes_on_the_results": {"notes": ["The plasma frequency is 4.38 eV in the ab plane and 3.77 along c, with a root mean square of 4.19. On their own k-mesh, these sums have 0.76 states per eV and atom at the Fermi level.", "The resistivity times λ is 10.1 × 10⁻¹⁶ Ω m² in the ab plane and 11.9 along c, with a harmonic mean of 10.7."]}, "run_times": {"this_property": ["r²SCAN single point with band energies, 4 runs (6 atoms, 486 k-points): from 10 s (bands at 101 k-points) to 20 s (bands at 320 k-points) on 4 vCPUs, summing to 53 s.", "r²SCAN single point with band energies (6 atoms, 486 k-points, bands at 606 k-points): 5 s on 16 vCPUs (AMD EPYC).", "BoltzTraP2, band interpolation and Boltzmann transport, 3 runs (6 atoms, 7 bands): from 3 s (101 irreducible k-points) to 5 s (606 irreducible k-points) on 4 vCPUs (Intel Xeon), summing to 11 s.", "Together these used 5.6 vCPU-minutes."]}}